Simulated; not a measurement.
{"formula": "CaGa2O4", "space_group": "Pna2_1", "property": "permittivity and refractive index", "units": {}, "notes": ["The starting structure is a measured one from the Crystallography Open Database, with 56 atoms in the primitive cell.", "A method without structure_from relaxed the crystal itself. Its time sums all of its runs on this crystal, with any search of magnetic orders. A method with structure_from starts from that ground state, whose runs its time leaves out, and so does one with relaxed_again_from, which then relaxes the crystal by its own method. Runs on elements and free atoms, which many crystals share, are mostly left out too. Machines differ, so like runs' times can differ severalfold. K-points are counted before symmetry."], "notes_on_several_methods": [{"methods": ["B3LYP", "HSE06", "HSE06+D3", "HSEsol", "PBE0", "r²SCAN0", "r²SCANh"], "note": "The force constants come from a coarser k-mesh than usual, and are corrected by the change that r²SCAN shows between the two."}, {"methods": ["B3LYP", "HSE06", "HSE06+D3", "HSEsol", "PBE0", "r²SCANh"], "note": "Those differ slightly, which adds to the error of any difference between the runs, and can by itself fail a check."}], "caution": "Some of these results are doubtful; see the notes after them.", "calculated": {"the local density approximation": [{"method": "LDA", "program": "dft", "structure_from": "LDA", "calculation": "the dielectric response", "qualified_as": {"refractive index": "of the electrons alone, at long wavelengths", "birefringence": "of the electrons alone, at long wavelengths; in size"}, "values": {"static permittivity": 12.7, "electronic permittivity": 3.59, "refractive index": 1.89, "birefringence": 0.0483}, "details": {"static permittivity": "a mean over directions, with 11.8 along a, 13.8 along b and 12.4 along c of the calculated Pna2_1 cell", "electronic permittivity": "a mean over directions, with 3.63 along a, 3.47 along b and 3.65 along c of the calculated Pna2_1 cell", "refractive index": "a mean over directions, with 1.91 along a, 1.86 along b and 1.91 along c of the calculated Pna2_1 cell"}, "vCPU_hours": 3.1, "longest_run": "LDA DFPT Γ-point phonons, permittivity and Born charges with their ground state (56 atoms, 3×3×3 k-mesh, further k-points of its own for the field's response): 12 min on 16 vCPUs (Intel Xeon)"}], "GGAs": [{"method": "BLYP", "program": "dft", "structure_from": "BLYP", "calculation": "the dielectric response", "qualified_as": {"refractive index": "of the electrons alone, at long wavelengths", "birefringence": "of the electrons alone, at long wavelengths; in size"}, "values": {"static permittivity": 11.8, "electronic permittivity": 3.47, "refractive index": 1.86, "birefringence": 0.0475}, "details": {"static permittivity": "a mean over directions, with 11.1 along a, 12.5 along b and 11.9 along c of the calculated Pna2_1 cell", "electronic permittivity": "a mean over directions, with 3.51 along a, 3.37 along b and 3.54 along c of the calculated Pna2_1 cell", "refractive index": "a mean over directions, with 1.87 along a, 1.83 along b and 1.88 along c of the calculated Pna2_1 cell"}, "vCPU_hours": 2.5, "longest_run": "BLYP DFPT Γ-point phonons, permittivity and Born charges with their ground state (56 atoms, 24 k-points, further k-points of its own for the field's response): 9.5 min on 16 vCPUs (AMD EPYC)"}, {"method": "PBE", "program": "dft", "structure_from": "PBE", "calculation": "the dielectric response", "qualified_as": {"refractive index": "of the electrons alone, at long wavelengths", "birefringence": "of the electrons alone, at long wavelengths; in size"}, "values": {"static permittivity": 12.3, "electronic permittivity": 3.53, "refractive index": 1.88, "birefringence": 0.0473}, "details": {"static permittivity": "a mean over directions, with 11.4 along a, 13.2 along b and 12.2 along c of the calculated Pna2_1 cell", "electronic permittivity": "a mean over directions, with 3.57 along a, 3.43 along b and 3.6 along c of the calculated Pna2_1 cell", "refractive index": "a mean over directions, with 1.89 along a, 1.85 along b and 1.9 along c of the calculated Pna2_1 cell"}, "vCPU_hours": 26, "longest_run": "PBE DFPT Γ-point phonons, permittivity and Born charges with their ground state (56 atoms, 3×3×3 k-mesh, 4×4×4 k-mesh for the field's response in a reduced basis): 98 min on 16 vCPUs (AMD EPYC)"}, {"method": "PBEsol", "program": "dft", "structure_from": "PBEsol", "calculation": "the dielectric response", "qualified_as": {"refractive index": "of the electrons alone, at long wavelengths", "birefringence": "of the electrons alone, at long wavelengths; in size"}, "values": {"static permittivity": 12.6, "electronic permittivity": 3.59, "refractive index": 1.89, "birefringence": 0.0478}, "details": {"static permittivity": "a mean over directions, with 11.7 along a, 13.6 along b and 12.4 along c of the calculated Pna2_1 cell", "electronic permittivity": "a mean over directions, with 3.63 along a, 3.48 along b and 3.66 along c of the calculated Pna2_1 cell", "refractive index": "a mean over directions, with 1.9 along a, 1.86 along b and 1.91 along c of the calculated Pna2_1 cell"}, "vCPU_hours": 2.2, "longest_run": "PBEsol DFPT Γ-point phonons, permittivity and Born charges with their ground state (56 atoms, 3×3×3 k-mesh, further k-points of its own for the field's response): 8.2 min on 16 vCPUs (AMD EPYC)"}, {"method": "revPBE", "program": "dft", "structure_from": "revPBE", "calculation": "the dielectric response", "qualified_as": {"refractive index": "of the electrons alone, at long wavelengths", "birefringence": "of the electrons alone, at long wavelengths; in size"}, "values": {"static permittivity": 12.4, "electronic permittivity": 3.49, "refractive index": 1.87, "birefringence": 0.0464}, "details": {"static permittivity": "a mean over directions, with 11.6 along a, 13.2 along b and 12.4 along c of the calculated Pna2_1 cell", "electronic permittivity": "a mean over directions, with 3.53 along a, 3.38 along b and 3.56 along c of the calculated Pna2_1 cell", "refractive index": "a mean over directions, with 1.88 along a, 1.84 along b and 1.89 along c of the calculated Pna2_1 cell"}, "vCPU_hours": 3.5, "longest_run": "revPBE DFPT Γ-point phonons, permittivity and Born charges with their ground state (56 atoms, 3×3×3 k-mesh, further k-points of its own for the field's response): 13 min on 16 vCPUs (AMD EPYC)"}, {"method": "RPBE", "program": "dft", "structure_from": "RPBE", "calculation": "the dielectric response", "qualified_as": {"refractive index": "of the electrons alone, at long wavelengths", "birefringence": "of the electrons alone, at long wavelengths; in size"}, "values": {"static permittivity": 12.5, "electronic permittivity": 3.48, "refractive index": 1.86, "birefringence": 0.0462}, "details": {"static permittivity": "a mean over directions, with 11.6 along a, 13.3 along b and 12.5 along c of the calculated Pna2_1 cell", "electronic permittivity": "a mean over directions, with 3.51 along a, 3.37 along b and 3.54 along c of the calculated Pna2_1 cell", "refractive index": "a mean over directions, with 1.87 along a, 1.84 along b and 1.88 along c of the calculated Pna2_1 cell"}, "vCPU_hours": 2.9, "longest_run": "RPBE DFPT Γ-point phonons, permittivity and Born charges with their ground state (56 atoms, 24 k-points, further k-points of its own for the field's response): 11 min on 16 vCPUs (Intel Xeon)"}], "GGAs with dispersion forces": [{"method": "PBE+D3", "program": "dft", "structure_from": "PBE+D3", "calculation": "the dielectric response", "qualified_as": {"refractive index": "of the electrons alone, at long wavelengths", "birefringence": "of the electrons alone, at long wavelengths; in size"}, "values": {"static permittivity": 12.6, "electronic permittivity": 3.56, "refractive index": 1.89, "birefringence": 0.0488}, "details": {"static permittivity": "a mean over directions, with 11.5 along a, 13.7 along b and 12.5 along c of the calculated Pna2_1 cell", "electronic permittivity": "a mean over directions, with 3.6 along a, 3.44 along b and 3.63 along c of the calculated Pna2_1 cell", "refractive index": "a mean over directions, with 1.9 along a, 1.86 along b and 1.9 along c of the calculated Pna2_1 cell"}, "vCPU_hours": 30, "longest_run": "PBE+D3 DFPT Γ-point phonons, permittivity and Born charges with their ground state (56 atoms, 3×3×3 k-mesh, 4×4×4 k-mesh for the field's response in a reduced basis): 1.9 h on 16 vCPUs (AMD EPYC)"}, {"method": "revPBE+D3", "program": "dft", "structure_from": "revPBE+D3", "calculation": "the dielectric response", "qualified_as": {"refractive index": "of the electrons alone, at long wavelengths", "birefringence": "of the electrons alone, at long wavelengths; in size"}, "values": {"static permittivity": 12.7, "electronic permittivity": 3.53, "refractive index": 1.88, "birefringence": 0.0488}, "details": {"static permittivity": "a mean over directions, with 11.5 along a, 14 along b and 12.7 along c of the calculated Pna2_1 cell", "electronic permittivity": "a mean over directions, with 3.58 along a, 3.42 along b and 3.6 along c of the calculated Pna2_1 cell", "refractive index": "a mean over directions, with 1.89 along a, 1.85 along b and 1.9 along c of the calculated Pna2_1 cell"}, "vCPU_hours": 1.9, "longest_run": "revPBE+D3 DFPT Γ-point phonons, permittivity and Born charges with their ground state (56 atoms, 3×3×3 k-mesh, further k-points of its own for the field's response): 7.3 min on 16 vCPUs (AMD EPYC)"}], "meta-GGAs": [{"method": "r²SCAN", "program": "dft", "structure_from": "r²SCAN", "calculation": "the dielectric response", "qualified_as": {"refractive index": "of the electrons alone, at long wavelengths", "birefringence": "of the electrons alone, at long wavelengths; in size"}, "values": {"static permittivity": 11.6, "electronic permittivity": 3.29, "refractive index": 1.81, "birefringence": 0.0431}, "details": {"static permittivity": "a mean over directions, with 10.7 along a, 12.6 along b and 11.3 along c of the calculated Pna2_1 cell", "electronic permittivity": "a mean over directions, with 3.33 along a, 3.19 along b and 3.35 along c of the calculated Pna2_1 cell", "refractive index": "a mean over directions, with 1.82 along a, 1.79 along b and 1.83 along c of the calculated Pna2_1 cell"}, "vCPU_hours": 3.9, "longest_run": "r²SCAN DFPT Γ-point phonons, permittivity and Born charges with their ground state (56 atoms, 3×3×3 k-mesh, further k-points of its own for the field's response): 15 min on 16 vCPUs (Intel Xeon)"}, {"method": "r²SCAN", "program": "dft", "structure_from": "r²SCAN+rVV10", "calculation": "the dielectric response", "qualified_as": {"refractive index": "of the electrons alone, at long wavelengths", "birefringence": "of the electrons alone, at long wavelengths; in size"}, "values": {"electronic permittivity": 3.31, "refractive index": 1.82, "birefringence": 0.0444}, "details": {"electronic permittivity": "a mean over directions, with 3.35 along a, 3.2 along b and 3.37 along c of the calculated Pna2_1 cell", "refractive index": "a mean over directions, with 1.83 along a, 1.79 along b and 1.83 along c of the calculated Pna2_1 cell"}, "vCPU_hours": 8.4, "longest_run": "r²SCAN+rVV10 finite-difference Γ-point phonons with their ground state (56 atoms, 3×3×3 k-mesh): 30 min on 16 vCPUs (AMD EPYC)", "time_is_shared_with": ["r²SCAN+rVV10"]}, {"method": "r²SCAN", "program": "dft", "structure_from": "r²SCAN+D4", "calculation": "the dielectric response", "qualified_as": {"refractive index": "of the electrons alone, at long wavelengths", "birefringence": "of the electrons alone, at long wavelengths; in size"}, "values": {"electronic permittivity": 3.3, "refractive index": 1.82, "birefringence": 0.0435}, "details": {"electronic permittivity": "a mean over directions, with 3.34 along a, 3.2 along b and 3.36 along c of the calculated Pna2_1 cell", "refractive index": "a mean over directions, with 1.83 along a, 1.79 along b and 1.83 along c of the calculated Pna2_1 cell"}, "vCPU_hours": 22, "longest_run": "r²SCAN+D4 finite-difference Γ-point phonons with their ground state (56 atoms, 3×3×3 k-mesh): 82 min on 16 vCPUs (Intel Xeon)", "time_is_shared_with": ["r²SCAN+D4"]}, {"method": "r²SCAN+D3", "program": "dft", "structure_from": "r²SCAN+D3", "calculation": "the dielectric response", "qualified_as": {"refractive index": "of the electrons alone, at long wavelengths", "birefringence": "of the electrons alone, at long wavelengths; in size"}, "values": {"static permittivity": 11.7, "electronic permittivity": 3.3, "refractive index": 1.82, "birefringence": 0.0439}, "details": {"static permittivity": "a mean over directions, with 10.8 along a, 12.8 along b and 11.5 along c of the calculated Pna2_1 cell", "electronic permittivity": "a mean over directions, with 3.34 along a, 3.2 along b and 3.36 along c of the calculated Pna2_1 cell", "refractive index": "a mean over directions, with 1.83 along a, 1.79 along b and 1.83 along c of the calculated Pna2_1 cell"}, "vCPU_hours": 9.7, "longest_run": "r²SCAN+D3 DFPT Γ-point phonons, permittivity and Born charges with their ground state (56 atoms, 3×3×3 k-mesh, further k-points of its own for the field's response): 36 min on 16 vCPUs (Intel Xeon)"}, {"method": "r²SCAN+D4", "program": "dft", "structure_from": "r²SCAN+D4", "calculation": "the dielectric response", "values": {"static permittivity": 11.6}, "details": {"static permittivity": "a mean over directions, with 10.7 along a, 12.7 along b and 11.4 along c of the calculated Pna2_1 cell"}, "vCPU_hours": 22, "longest_run": "r²SCAN+D4 finite-difference Γ-point phonons with their ground state (56 atoms, 3×3×3 k-mesh): 82 min on 16 vCPUs (Intel Xeon)", "time_is_shared_with": ["r²SCAN"]}, {"method": "r²SCAN+rVV10", "program": "dft", "structure_from": "r²SCAN+rVV10", "calculation": "the dielectric response", "values": {"static permittivity": 11.8}, "details": {"static permittivity": "a mean over directions, with 10.9 along a, 12.9 along b and 11.6 along c of the calculated Pna2_1 cell"}, "vCPU_hours": 8.4, "longest_run": "r²SCAN+rVV10 finite-difference Γ-point phonons with their ground state (56 atoms, 3×3×3 k-mesh): 30 min on 16 vCPUs (AMD EPYC)", "time_is_shared_with": ["r²SCAN"]}], "hybrid functionals": [{"method": "B3LYP", "program": "dft", "structure_from": "B3LYP", "calculation": "the dielectric response", "qualified_as": {"refractive index": "of the electrons alone, at long wavelengths", "birefringence": "of the electrons alone, at long wavelengths; in size"}, "caution": "Some of these results are doubtful; see the notes after them.", "values": {"static permittivity": 10.8, "electronic permittivity": 3.11, "refractive index": 1.76, "birefringence": 0.041}, "details": {"static permittivity": "a mean over directions, with 10.1 along a, 11.5 along b and 10.7 along c of the calculated Pna2_1 cell", "electronic permittivity": "a mean over directions, with 3.15 along a, 3.02 along b and 3.17 along c of the calculated Pna2_1 cell", "refractive index": "a mean over directions, with 1.77 along a, 1.74 along b and 1.78 along c of the calculated Pna2_1 cell"}, "vCPU_hours": 155, "longest_run": "B3LYP DFPT Γ-point phonons with their ground state (56 atoms, 8 k-points): 4.5 h on 32 vCPUs (Intel Xeon)"}, {"method": "HSE06", "program": "dft", "structure_from": "HSE06", "calculation": "the dielectric response", "qualified_as": {"refractive index": "of the electrons alone, at long wavelengths", "birefringence": "of the electrons alone, at long wavelengths; in size"}, "caution": "Some of these results are doubtful; see the notes after them.", "values": {"static permittivity": 11.0, "electronic permittivity": 3.11, "refractive index": 1.76, "birefringence": 0.0398}, "details": {"static permittivity": "a mean over directions, with 10.3 along a, 11.9 along b and 10.9 along c of the calculated Pna2_1 cell", "electronic permittivity": "a mean over directions, with 3.14 along a, 3.02 along b and 3.16 along c of the calculated Pna2_1 cell", "refractive index": "a mean over directions, with 1.77 along a, 1.74 along b and 1.78 along c of the calculated Pna2_1 cell"}, "vCPU_hours": 47, "longest_run": "HSE06 DFPT Γ-point phonons with their ground state (56 atoms, 8 k-points): 54 min on 32 vCPUs (AMD EPYC)"}, {"method": "HSE06+D3", "program": "dft", "structure_from": "HSE06+D3", "calculation": "the dielectric response", "qualified_as": {"refractive index": "of the electrons alone, at long wavelengths", "birefringence": "of the electrons alone, at long wavelengths; in size"}, "caution": "Some of these results are doubtful; see the notes after them.", "values": {"static permittivity": 11.3, "electronic permittivity": 3.14, "refractive index": 1.77, "birefringence": 0.0414}, "details": {"static permittivity": "a mean over directions, with 10.4 along a, 12.4 along b and 11.2 along c of the calculated Pna2_1 cell", "electronic permittivity": "a mean over directions, with 3.18 along a, 3.05 along b and 3.19 along c of the calculated Pna2_1 cell", "refractive index": "a mean over directions, with 1.78 along a, 1.75 along b and 1.79 along c of the calculated Pna2_1 cell"}, "vCPU_hours": 47, "longest_run": "HSE06+D3 DFPT Γ-point phonons with their ground state (56 atoms, 8 k-points): 47 min on 32 vCPUs (AMD EPYC)"}, {"method": "HSEsol", "program": "dft", "structure_from": "HSEsol", "calculation": "the dielectric response", "qualified_as": {"refractive index": "of the electrons alone, at long wavelengths", "birefringence": "of the electrons alone, at long wavelengths; in size"}, "caution": "Some of these results are doubtful; see the notes after them.", "values": {"static permittivity": 11.3, "electronic permittivity": 3.15, "refractive index": 1.77, "birefringence": 0.0408}, "details": {"static permittivity": "a mean over directions, with 10.5 along a, 12.3 along b and 11.1 along c of the calculated Pna2_1 cell", "electronic permittivity": "a mean over directions, with 3.19 along a, 3.06 along b and 3.2 along c of the calculated Pna2_1 cell", "refractive index": "a mean over directions, with 1.79 along a, 1.75 along b and 1.79 along c of the calculated Pna2_1 cell"}, "vCPU_hours": 102, "longest_run": "HSEsol DFPT Γ-point phonons with their ground state (56 atoms, 8 k-points): 2.5 h on 32 vCPUs (AMD EPYC)"}, {"method": "PBE0", "program": "dft", "structure_from": "PBE0", "calculation": "the dielectric response", "qualified_as": {"refractive index": "of the electrons alone, at long wavelengths", "birefringence": "of the electrons alone, at long wavelengths; in size"}, "caution": "Some of these results are doubtful; see the notes after them.", "values": {"static permittivity": 11.0, "electronic permittivity": 3.11, "refractive index": 1.76, "birefringence": 0.0397}, "details": {"static permittivity": "a mean over directions, with 10.3 along a, 11.9 along b and 10.9 along c of the calculated Pna2_1 cell", "electronic permittivity": "a mean over directions, with 3.14 along a, 3.02 along b and 3.16 along c of the calculated Pna2_1 cell", "refractive index": "a mean over directions, with 1.77 along a, 1.74 along b and 1.78 along c of the calculated Pna2_1 cell"}, "vCPU_hours": 178, "longest_run": "PBE0 DFPT Γ-point phonons with their ground state (56 atoms, 8 k-points): 5.2 h on 32 vCPUs (Intel Xeon)"}, {"method": "r²SCAN0", "program": "dft", "structure_from": "r²SCAN0", "calculation": "the dielectric response", "qualified_as": {"refractive index": "of the electrons alone, at long wavelengths", "birefringence": "of the electrons alone, at long wavelengths; in size"}, "values": {"static permittivity": 10.7, "electronic permittivity": 2.99, "refractive index": 1.73, "birefringence": 0.0393}, "details": {"static permittivity": "a mean over directions, with 9.93 along a, 11.6 along b and 10.5 along c of the calculated Pna2_1 cell", "electronic permittivity": "a mean over directions, with 3.03 along a, 2.91 along b and 3.04 along c of the calculated Pna2_1 cell", "refractive index": "a mean over directions, with 1.74 along a, 1.71 along b and 1.74 along c of the calculated Pna2_1 cell"}, "vCPU_hours": 223, "longest_run": "r²SCAN0 DFPT Γ-point phonons with their ground state (56 atoms, 8 k-points): 6.3 h on 32 vCPUs (Intel Xeon)"}, {"method": "r²SCANh", "program": "dft", "structure_from": "r²SCANh", "calculation": "the dielectric response", "qualified_as": {"refractive index": "of the electrons alone, at long wavelengths", "birefringence": "of the electrons alone, at long wavelengths; in size"}, "caution": "Some of these results are doubtful; see the notes after them.", "values": {"static permittivity": 11.2, "electronic permittivity": 3.16, "refractive index": 1.78, "birefringence": 0.041}, "details": {"static permittivity": "a mean over directions, with 10.4 along a, 12.2 along b and 11 along c of the calculated Pna2_1 cell", "electronic permittivity": "a mean over directions, with 3.2 along a, 3.07 along b and 3.21 along c of the calculated Pna2_1 cell", "refractive index": "a mean over directions, with 1.79 along a, 1.75 along b and 1.79 along c of the calculated Pna2_1 cell"}, "vCPU_hours": 255, "H100_GPU_hours": 0.0069, "longest_run": "r²SCANh DFPT Γ-point phonons with their ground state (56 atoms, 8 k-points): 7.8 h on 32 vCPUs (Intel Xeon)"}]}, "notes_on_the_results": {"notes_on_several_methods": [{"methods": ["B3LYP", "HSE06", "HSE06+D3", "HSEsol", "PBE0", "r²SCANh"], "note": "The field's k-mesh was a little too coarse. So the response is corrected by two thirds of the change that r²SCAN shows from that mesh to a converged one, since HSE06's electronic permittivity changed by about that share in our tests."}]}}